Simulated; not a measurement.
{"formula": "SrMg2Br6", "space_group": "P-31m", "property": "spin–orbit splittings at the band edges", "method": {"name": "r²SCAN with spin–orbit coupling", "program": "dft", "known_error": "In our tests on 11 semiconductors with no atom heavier than tellurium, r²SCAN's split-off energies were typically 5% under the measured ones (in Carrier and Wei, arXiv:cond-mat/0403409), while its gaps are usually too narrow, and its spin splittings have had only one test against measurement (Sakano et al., arXiv:1205.3005)."}, "notes": ["The bands, and so the gap, were made self-consistent with spin–orbit coupling, with no atom moved.", "The crystal has an inversion, which with time reversal keeps every level twofold, so no band's spins are split.", "The remaining notes are on the crystal's structure and ground state.", "The gap of a halide in r²SCAN+rVV10 is typically 25 to 35% too narrow, by our tests."], "values": {"r²SCAN_gap_without_the_coupling_eV": 5.06, "r²SCAN_gap_with_the_coupling_eV": 4.95, "valence_top_at": "Γ", "conduction_bottom_at": "Γ", "valence_spin_splitting_meV": 0, "valence_spin_splitting_coefficient_α_eV_Å": 0, "conduction_spin_splitting_meV": 0, "conduction_spin_splitting_coefficient_α_eV_Å": 0}, "structure": {"cell": {"a": 6.856, "c": 6.55}, "sites": [["Sr", "1a", 0, 0, 0], ["Mg", "2d", "1/3", "2/3", 0.5], ["Br", "6k", 0.3627, 0, 0.2683]], "relaxed_in": "r²SCAN+rVV10", "starting_structure": "a calculated one from the Alexandria database"}, "ground_state": {"method": "r²SCAN+rVV10", "program": "dft", "energy_above_hull_meV_per_atom": 33, "magnetic_order": "none"}, "notes_on_the_results": {"notes": ["Without the coupling, neither edge is a threefold level that lies clear of the other bands, so no split-off energy is given."]}, "run_times": {"this_property": ["r²SCAN single point, 2 runs (9 atoms): 6 s (150 k-points) and 8 s (4×4×4 k-mesh) on 4 vCPUs (Intel Xeon).", "r²SCAN single point with band energies, 2 runs (9 atoms, 4×4×4 k-mesh): 7 s (bands at 15 k-points) and 11 s (bands at 49 k-points) on 4 vCPUs (Intel Xeon).", "r²SCAN+SOC single point with band energies (9 atoms, 4×4×4 k-mesh, with a search for the band edges over many further k-points): 7 s on 16 vCPUs (Intel Xeon).", "Together these used 4.0 vCPU-minutes."]}}